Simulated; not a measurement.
{"material": "LaTe on Si(110)", "family": "metallic compounds on silicon and germanium", "design": {"semiconductor": "Si", "face": "(110)", "contact": "LaTe"}, "name": "LaTe on Si(110)", "semiconductor": "Si", "semiconductor_face": "(110)", "contact": "LaTe", "contact_structure": "relaxed from COD 4344351", "contact_space_group": "Fm-3m", "spin": "none, so any magnetic order is left out", "terminating_element": null, "segregated_element": null, "method": "Periodic cells of alternating semiconductor and contact, each with two interfaces and its own orientation of the contact, which takes the strain. The learned potential PET-MAD chose each cell's endings and arrangement. Our DFT code then relaxed all but the semiconductor's middle in r²SCAN (PAW, 480 eV). A barrier joins r²SCAN's Fermi level to the bulk's HSE06 band edges through the electrostatic potential in that middle, with spin–orbit coupling in the valence edge. It and the interface energy are means of the cell's two interfaces. The interface energy is against the bulk semiconductor and the strained contact, whose strain energy is the learned potential's, at the chemical potentials given, which are in the middle of any range that is left free, and against the pure element for any added atoms. That with no reservoir has each cell at the potentials that favour it least, of those that the two crystals allow. A relaxation has settled once its forces are under 0.12 eV/Å and the next step promises under 0.03 eV, or once they are under 0.35 eV/Å and two steps have gained under 0.03 eV.", "check_against_measurements": {"summary": "This method failed its comparison with measurements on such contacts. Against published barriers of 12 compound contacts on Si and Ge, half of them sputtered nitrides and most with one reading, it was 0.30 eV off (root mean square). The difference between two contacts was 0.36 eV off, which is worse than the 0.26 eV of predicting none, and had the right sign in only 7 of 18 pairs that differ by 0.2 eV or more. Three of the nitrides, including the worst miss, had an amorphous layer at the interface, which the calculation lacks, but it fails without them too. SiGe and interface energies are unchecked. So these values are this method's, and aren't known to be a real contact's.", "properties": {}}, "notes": ["every interface is clean and at 0 K; the search lets the outer 3 to 4 Å of each crystal mix, which for a reactive metal can take up most or all of the contact, as that may be only 11 Å thick", "the search is short and can miss the lowest arrangement, and the barriers have no image lowering or band bending", "the k-mesh is shifted to leave out the zone's centre, so states at a band's very edge aren't sampled; a negative barrier means that the Fermi level lies in the band, and its size is rough", "VASP supplied the band edges' small steps from the k-mesh to the true extrema, and the spin–orbit shift"], "caution": "Some of these results are doubtful; see the notes after them.", "electron_barrier_eV": 0.56, "hole_barrier_eV": 0.55, "hse06_band_gap_eV": 1.12, "interface_energy_J_per_m2": 0.93, "interface_energy_with_no_reservoir_J_per_m2": 1.6, "values_are": "means over the cells", "cells_without_a_result": 0, "barrier_standard_error_eV": 0.08, "barrier_standard_error_is": "from the 0.14 eV by which such a contact's cells usually scatter", "chemical_potentials_against_the_elements_eV": {"Si": 0.0, "La": -1.84, "Te": -1.84}, "cells": [{"contact_face": "(111)", "contact_strains_percent": [-3.3, -5.2], "area_angstrom2": 83.7, "formula": "La18Si103Te15", "electron_barrier_eV": 0.49, "hole_barrier_eV": 0.62, "interface_energy_J_per_m2": 0.79, "rough_electron_barriers_at_the_semiconductors_upper_and_lower_faces_from_the_field_in_its_middle_eV": [0.39, 0.6], "k_mesh": [4, 4, 1], "largest_force_eV_per_angstrom": 0.119, "relaxation_settled": true, "thickest_mixed_layer_angstrom": 0.0, "contact_atoms": 33, "contact_atoms_over_3.6_angstrom_from_the_semiconductors": 25, "structure_from_the_learned_potential": {"lattice_angstrom": [[-7.693, 0.0, 0.0], [-3.846, -10.879, 0.0], [0.561, 4.357, 38.819]], "species": ["Te", "Te", "Te", "Te", "Te", "La", "La", "La", "La", "Si", "Si", "Si", "Si", "Si", "Si", "Si", "Si", "Si", "Si", "Si", "Si", "Si", "Si", "Si", "Si", "Si", "Si", "Si", "Si", "Si", "Si", "Si", "Si", "Si", "Si", "Si", "Si", "Si", "Si", "Si", "Si", "Si", "Si", "Si", "Si", "Si", "Si", "Si", "Si", "Si", "Si", "Si", "Si", "Si", "Si", "Si", "Si", "Si", "Si", "Si", "Si", "Si", "Si", "Si", "Si", "Si", "Si", "Si", "Si", "Si", "Si", "Si", "Si", "Si", "Si", "Si", "Si", "Si", "Si", "Si", "Si", "Si", "Si", "Si", "Si", "Si", "Si", "Si", "Si", "Si", "Si", "Si", "Si", "Si", "Si", "Si", "Si", "Si", "Si", "Si", "Si", "Si", "Si", "Si", "Si", "Si", "Si", "Si", "Si", "Si", "Si", "Si", "La", "La", "La", "La", "Te", "Te", "Te", "Te", "Te", "La", "La", "La", "La", "La", "Te", "Te", "Te", "Te", "Te", "La", "La", "La", "La", "La"], "cartesian_positions_angstrom": [[-7.938, -10.705, -15.783], [-7.991, -6.408, -15.759], [-3.976, -4.167, -15.619], [-7.883, -1.939, -15.516], [-4.053, -8.613, -15.412], [-5.604, -6.148, -13.759], [-1.941, -0.056, -13.441], [-9.788, -10.763, -13.183], [-9.501, -5.242, -13.139], [-5.827, -2.961, -11.774], [-5.674, -8.274, -11.611], [-9.51, -8.139, -11.592], [-3.96, -1.412, -11.558], [-2.007, -2.699, -11.559], [-7.714, -1.488, -11.491], [-7.548, -6.8, -11.492], [-3.776, -6.812, -11.478], [-3.87, -0.017, -9.655], [-5.756, -4.032, -9.663], [-7.656, -0.016, -9.648], [-5.756, -9.559, -9.654], [-9.597, -9.481, -9.651], [-1.928, -4.069, -9.636], [-7.664, -5.408, -9.611], [-3.853, -5.426, -9.595], [-5.776, -8.169, -7.722], [-5.752, -2.713, -7.709], [-9.619, -8.152, -7.699], [-1.905, -2.702, -7.704], [-3.835, -1.348, -7.703], [-7.665, -1.346, -7.698], [-7.696, -6.792, -7.702], [-3.851, -6.8, -7.689], [-9.612, -9.518, -5.772], [-5.768, -9.514, -5.778], [-5.766, -4.075, -5.778], [-1.918, -4.077, -5.778], [-7.689, -5.44, -5.771], [-3.846, -5.439, -5.767], [-3.841, 0.003, -5.771], [0.002, 0.005, -5.768], [-7.693, -6.8, -3.846], [-3.846, -6.8, -3.846], [-3.846, -1.36, -3.846], [-7.693, -1.36, -3.846], [-5.77, -2.72, -3.846], [-1.923, -2.72, -3.846], [-5.77, -8.159, -3.846], [-9.616, -8.159, -3.846], [-5.77, -4.08, -1.923], [-1.923, -4.08, -1.923], [-5.77, -9.519, -1.923], [-9.616, -9.519, -1.923], [-3.846, 0.0, -1.923], [0.0, 0.0, -1.923], [-3.846, -5.44, -1.923], [-7.693, -5.44, -1.923], [-3.846, -1.36, 0.0], [-7.693, -1.36, 0.0], [-3.846, -6.8, 0.0], [-7.693, -6.8, 0.0], [-5.77, -8.159, 0.0], [-9.616, -8.159, 0.0], [-1.923, -2.72, 0.0], [-5.77, -2.72, 0.0], [-5.77, -9.519, 1.923], [-9.616, -9.519, 1.923], [-1.923, -4.08, 1.923], [-5.77, -4.08, 1.923], [-3.846, -5.44, 1.923], [-7.693, -5.44, 1.923], [0.0, 0.0, 1.923], [-3.846, 0.0, 1.923], [-3.846, -6.8, 3.846], [-7.693, -6.8, 3.846], [-7.693, -1.36, 3.846], [-3.846, -1.36, 3.846], [-1.923, -2.72, 3.846], [-5.77, -2.72, 3.846], [-9.616, -8.159, 3.846], [-5.77, -8.159, 3.846], [-1.939, -4.066, 5.784], [-5.783, -4.078, 5.77], [-9.606, -9.54, 5.758], [-5.764, -9.537, 5.761], [0.009, -0.025, 5.794], [-3.841, -0.009, 5.776], [-7.71, -5.446, 5.801], [-3.862, -5.422, 5.745], [-3.852, -6.834, 7.611], [-9.633, -8.164, 7.662], [-7.683, -1.428, 7.715], [-5.783, -8.18, 7.681], [-1.961, -2.707, 7.723], [-5.71, -2.759, 7.718], [-7.697, -6.796, 7.756], [-3.887, -1.291, 7.751], [-5.872, -9.551, 9.598], [-3.651, -5.656, 9.613], [-0.117, -0.092, 9.647], [-1.878, -4.088, 9.641], [-5.563, -4.164, 9.63], [-9.903, -9.38, 9.665], [-7.568, -5.391, 9.685], [-7.888, -10.748, 9.696], [-3.217, -7.665, 11.143], [-7.619, -1.66, 11.436], [-5.62, -8.228, 11.5], [-2.201, -2.687, 11.528], [-5.612, -2.839, 11.595], [-3.963, -1.079, 11.703], [-7.136, -6.459, 11.739], [-4.338, -5.426, 12.738], [-8.575, -8.774, 12.939], [-5.161, -10.769, 13.238], [-8.076, -4.094, 13.353], [-9.807, -6.371, 15.123], [-9.983, -10.689, 15.239], [-6.089, -8.488, 15.336], [-2.156, -2.066, 15.41], [-5.829, -4.184, 15.505], [-7.362, -6.37, 17.305], [-3.342, -4.229, 17.372], [-7.271, -1.976, 17.306], [-7.362, -10.702, 17.264], [-3.475, -8.514, 17.259], [-8.514, -4.168, 19.312], [-4.756, -1.98, 19.241], [-4.78, -10.722, 19.239], [-8.613, -8.537, 19.262], [-4.792, -6.378, 19.219], [-6.009, -8.549, 21.202], [-9.973, -6.343, 21.178], [-5.938, -4.173, 21.217], [-2.28, -2.058, 21.208], [-9.911, -10.651, 21.232]]}, "structure_relaxed_in_r2scan": {"lattice_angstrom": [[-7.693, 0.0, 0.0], [-3.846, -10.879, 0.0], [0.497, 4.29, 38.876]], "species": ["Te", "Te", "Te", "Te", "Te", "La", "La", "La", "La", "Si", "Si", "Si", "Si", "Si", "Si", "Si", "Si", "Si", "Si", "Si", "Si", "Si", "Si", "Si", "Si", "Si", "Si", "Si", "Si", "Si", "Si", "Si", "Si", "Si", "Si", "Si", "Si", "Si", "Si", "Si", "Si", "Si", "Si", "Si", "Si", "Si", "Si", "Si", "Si", "Si", "Si", "Si", "Si", "Si", "Si", "Si", "Si", "Si", "Si", "Si", "Si", "Si", "Si", "Si", "Si", "Si", "Si", "Si", "Si", "Si", "Si", "Si", "Si", "Si", "Si", "Si", "Si", "Si", "Si", "Si", "Si", "Si", "Si", "Si", "Si", "Si", "Si", "Si", "Si", "Si", "Si", "Si", "Si", "Si", "Si", "Si", "Si", "Si", "Si", "Si", "Si", "Si", "Si", "Si", "Si", "Si", "Si", "Si", "Si", "Si", "Si", "Si", "La", "La", "La", "La", "Te", "Te", "Te", "Te", "Te", "La", "La", "La", "La", "La", "Te", "Te", "Te", "Te", "Te", "La", "La", "La", "La", "La"], "cartesian_positions_angstrom": [[-7.873, -10.657, -15.795], [-7.928, -6.354, -15.78], [-3.974, -4.081, -15.634], [-7.839, -1.897, -15.535], [-4.0, -8.477, -15.399], [-5.681, -5.886, -13.586], [-1.915, -0.046, -13.374], [-9.749, -10.855, -13.247], [-9.611, -5.372, -13.213], [-5.806, -2.96, -11.782], [-5.735, -8.282, -11.625], [-9.548, -8.241, -11.652], [-3.926, -1.459, -11.548], [-1.979, -2.787, -11.637], [-7.709, -1.511, -11.503], [-7.628, -6.849, -11.492], [-3.805, -6.9, -11.47], [-3.874, -0.031, -9.648], [-5.769, -4.051, -9.67], [-7.665, -0.027, -9.648], [-5.769, -9.564, -9.645], [-9.605, -9.491, -9.639], [-1.935, -4.069, -9.637], [-7.682, -5.431, -9.618], [-3.86, -5.446, -9.618], [-5.776, -8.17, -7.721], [-5.761, -2.726, -7.713], [-9.62, -8.158, -7.697], [-1.915, -2.713, -7.706], [-3.846, -1.359, -7.698], [-7.676, -1.357, -7.698], [-7.698, -6.796, -7.696], [-3.852, -6.8, -7.691], [-9.615, -9.518, -5.773], [-5.77, -9.515, -5.779], [-5.768, -4.078, -5.777], [-1.921, -4.078, -5.778], [-7.689, -5.441, -5.77], [-3.848, -5.441, -5.769], [-3.844, 0.001, -5.774], [0.0, 0.002, -5.772], [-7.693, -6.8, -3.846], [-3.846, -6.8, -3.846], [-3.846, -1.36, -3.846], [-7.693, -1.36, -3.846], [-5.77, -2.72, -3.846], [-1.923, -2.72, -3.846], [-5.77, -8.159, -3.846], [-9.616, -8.159, -3.846], [-5.77, -4.08, -1.923], [-1.923, -4.08, -1.923], [-5.77, -9.519, -1.923], [-9.616, -9.519, -1.923], [-3.846, 0.0, -1.923], [0.0, 0.0, -1.923], [-3.846, -5.44, -1.923], [-7.693, -5.44, -1.923], [-3.846, -1.36, 0.0], [-7.693, -1.36, 0.0], [-3.846, -6.8, 0.0], [-7.693, -6.8, 0.0], [-5.77, -8.159, 0.0], [-9.616, -8.159, 0.0], [-1.923, -2.72, 0.0], [-5.77, -2.72, 0.0], [-5.77, -9.519, 1.923], [-9.616, -9.519, 1.923], [-1.923, -4.08, 1.923], [-5.77, -4.08, 1.923], [-3.846, -5.44, 1.923], [-7.693, -5.44, 1.923], [0.0, 0.0, 1.923], [-3.846, 0.0, 1.923], [-3.846, -6.8, 3.846], [-7.693, -6.8, 3.846], [-7.693, -1.36, 3.846], [-3.846, -1.36, 3.846], [-1.923, -2.72, 3.846], [-5.77, -2.72, 3.846], [-9.616, -8.159, 3.846], [-5.77, -8.159, 3.846], [-1.941, -4.057, 5.784], [-5.779, -4.072, 5.773], [-9.599, -9.541, 5.756], [-5.761, -9.53, 5.762], [0.015, -0.025, 5.785], [-3.833, -0.006, 5.768], [-7.709, -5.439, 5.801], [-3.86, -5.415, 5.737], [-3.85, -6.831, 7.597], [-9.633, -8.164, 7.654], [-7.671, -1.424, 7.703], [-5.783, -8.172, 7.677], [-1.955, -2.701, 7.723], [-5.69, -2.748, 7.715], [-7.7, -6.788, 7.757], [-3.874, -1.272, 7.75], [-5.847, -9.521, 9.601], [-3.655, -5.65, 9.592], [-0.111, -0.091, 9.621], [-1.88, -4.079, 9.646], [-5.578, -4.138, 9.639], [-9.898, -9.377, 9.661], [-7.565, -5.389, 9.685], [-7.863, -10.743, 9.704], [-3.174, -7.601, 11.143], [-7.622, -1.582, 11.468], [-5.571, -8.24, 11.549], [-2.207, -2.682, 11.543], [-5.637, -2.802, 11.612], [-3.963, -1.078, 11.72], [-7.062, -6.452, 11.743], [-4.297, -5.317, 12.722], [-8.532, -8.762, 12.943], [-5.206, -10.776, 13.32], [-8.035, -4.092, 13.319], [-9.814, -6.364, 15.154], [-9.988, -10.71, 15.214], [-6.118, -8.474, 15.361], [-2.182, -2.107, 15.418], [-5.815, -4.208, 15.508], [-7.338, -6.346, 17.365], [-3.36, -4.23, 17.463], [-7.28, -1.994, 17.326], [-7.372, -10.724, 17.309], [-3.474, -8.531, 17.274], [-8.52, -4.163, 19.344], [-4.781, -1.991, 19.279], [-4.788, -10.73, 19.249], [-8.633, -8.527, 19.274], [-4.787, -6.405, 19.262], [-6.03, -8.57, 21.217], [-9.976, -6.336, 21.216], [-5.957, -4.2, 21.232], [-2.291, -2.043, 21.217], [-9.928, -10.658, 21.237]]}}, {"contact_face": "(110)", "contact_strains_percent": [-3.3, -3.3], "area_angstrom2": 83.7, "formula": "La21Si103Te18", "electron_barrier_eV": 0.71, "hole_barrier_eV": 0.41, "interface_energy_J_per_m2": 0.92, "rough_electron_barriers_at_the_semiconductors_upper_and_lower_faces_from_the_field_in_its_middle_eV": [0.86, 0.56], "k_mesh": [4, 4, 1], "largest_force_eV_per_angstrom": 0.102, "relaxation_settled": true, "thickest_mixed_layer_angstrom": 0.4, "contact_atoms": 39, "contact_atoms_over_3.6_angstrom_from_the_semiconductors": 28, "structure_from_the_learned_potential": {"lattice_angstrom": [[7.693, 0.0, 0.0], [0.0, 10.879, 0.0], [-2.942, -2.174, 40.865]], "species": ["La", "La", "La", "Te", "Te", "Te", "Te", "Te", "Te", "La", "La", "La", "Si", "La", "La", "Si", "Si", "Si", "Si", "Si", "Si", "Si", "Si", "Si", "Si", "Si", "Si", "Si", "Si", "Si", "Si", "Si", "Si", "Si", "Si", "Si", "Si", "Si", "Si", "Si", "Si", "Si", "Si", "Si", "Si", "Si", "Si", "Si", "Si", "Si", "Si", "Si", "Si", "Si", "Si", "Si", "Si", "Si", "Si", "Si", "Si", "Si", "Si", "Si", "Si", "Si", "Si", "Si", "Si", "Si", "Si", "Si", "Si", "Si", "Si", "Si", "Si", "Si", "Si", "Si", "Si", "Si", "Si", "Si", "Si", "Si", "Si", "Si", "Si", "Si", "Si", "Si", "Si", "Si", "Si", "Si", "Si", "Si", "Si", "Si", "Si", "Si", "Si", "Si", "Si", "Si", "Si", "Si", "Si", "Si", "Si", "Si", "Si", "Si", "Si", "Si", "Si", "La", "La", "La", "La", "Te", "Te", "Te", "Te", "Te", "Te", "La", "La", "La", "La", "La", "La", "Te", "Te", "Te", "La", "La", "La", "Te", "Te", "Te"], "cartesian_positions_angstrom": [[7.126, 3.86, -17.135], [1.924, 0.343, -17.11], [4.555, 7.515, -17.062], [4.583, 2.012, -16.842], [1.965, 5.73, -16.84], [7.042, 9.417, -16.746], [3.22, 9.41, -14.894], [5.889, 5.64, -14.833], [0.577, 2.068, -14.656], [3.345, 3.857, -14.428], [0.636, 7.604, -14.242], [5.857, 10.791, -13.718], [2.251, 5.835, -12.653], [2.214, 0.51, -12.332], [7.286, 4.147, -12.27], [4.822, 2.379, -12.039], [6.012, 7.899, -11.745], [0.138, 9.367, -11.607], [2.181, 7.993, -11.452], [4.151, 9.37, -11.458], [2.998, 3.833, -11.296], [5.708, 1.463, -9.875], [7.721, 0.089, -9.795], [5.794, 6.66, -9.703], [1.979, 1.537, -9.638], [3.88, 10.868, -9.6], [3.763, 5.348, -9.593], [0.077, 5.361, -9.601], [1.922, 6.798, -9.463], [5.794, 2.708, -7.791], [7.666, 9.57, -7.801], [5.76, 8.136, -7.796], [3.857, 9.536, -7.667], [1.94, 2.726, -7.624], [3.878, 4.062, -7.646], [7.705, 4.078, -7.661], [1.912, 8.229, -7.645], [5.784, 6.829, -5.805], [5.781, 1.376, -5.814], [1.92, 6.81, -5.761], [1.917, 1.327, -5.75], [-0.019, -0.019, -5.805], [-0.004, 5.446, -5.753], [3.866, 0.009, -5.753], [3.863, 5.461, -5.759], [0.0, 9.519, -3.846], [0.0, 4.08, -3.846], [3.846, 9.519, -3.846], [3.846, 4.08, -3.846], [1.923, 2.72, -3.846], [1.923, 8.159, -3.846], [5.77, 2.72, -3.846], [5.77, 8.159, -3.846], [1.923, 1.36, -1.923], [1.923, 6.8, -1.923], [5.77, 1.36, -1.923], [5.77, 6.8, -1.923], [3.846, 5.44, -1.923], [3.846, 0.0, -1.923], [0.0, 5.44, -1.923], [0.0, 0.0, -1.923], [3.846, 4.08, 0.0], [3.846, 9.519, 0.0], [0.0, 4.08, 0.0], [0.0, 9.519, 0.0], [5.77, 8.159, 0.0], [5.77, 2.72, 0.0], [1.923, 8.159, 0.0], [1.923, 2.72, 0.0], [5.77, 6.8, 1.923], [5.77, 1.36, 1.923], [1.923, 6.8, 1.923], [1.923, 1.36, 1.923], [0.0, 0.0, 1.923], [0.0, 5.44, 1.923], [3.846, 0.0, 1.923], [3.846, 5.44, 1.923], [0.0, 9.519, 3.846], [0.0, 4.08, 3.846], [3.846, 9.519, 3.846], [3.846, 4.08, 3.846], [1.923, 2.72, 3.846], [1.923, 8.159, 3.846], [5.77, 2.72, 3.846], [5.77, 8.159, 3.846], [1.926, 1.364, 5.783], [1.92, 6.802, 5.79], [5.76, 1.354, 5.764], [5.766, 6.784, 5.75], [3.837, 5.437, 5.777], [3.838, -0.018, 5.798], [0.001, 5.434, 5.771], [-0.0, -0.0, 5.764], [5.76, 8.148, 7.662], [0.004, 9.501, 7.675], [5.756, 2.714, 7.687], [-0.012, 4.083, 7.701], [1.925, 2.73, 7.717], [3.845, 4.092, 7.714], [3.829, 9.5, 7.743], [1.916, 8.129, 7.748], [0.013, 0.03, 9.548], [5.736, 1.312, 9.57], [5.75, 6.796, 9.585], [1.948, 1.333, 9.615], [0.018, 5.431, 9.65], [3.788, 5.431, 9.676], [3.836, 10.803, 9.719], [1.899, 6.873, 9.776], [5.763, 8.381, 11.345], [0.076, 3.905, 11.464], [0.052, 9.603, 11.456], [3.708, 3.865, 11.487], [5.77, 2.543, 11.542], [1.89, 2.442, 11.694], [3.84, 9.661, 11.829], [1.867, 8.097, 11.844], [5.688, 5.611, 12.454], [1.722, 5.163, 13.809], [4.053, 1.652, 13.892], [6.718, 9.028, 14.136], [1.547, 10.784, 14.783], [4.124, 7.138, 14.785], [6.696, 3.534, 14.796], [2.853, 3.534, 16.619], [5.397, 10.808, 16.674], [0.332, 7.111, 16.661], [0.288, 1.729, 16.99], [2.842, 8.981, 16.993], [5.432, 5.334, 17.031], [6.712, 8.938, 19.137], [1.581, 5.339, 19.168], [4.11, 1.742, 19.131], [1.563, 10.786, 19.297], [4.137, 7.155, 19.293], [6.702, 3.529, 19.35], [2.883, 8.972, 21.579], [5.408, 5.396, 21.641], [0.33, 1.719, 21.626], [5.444, 10.798, 21.398], [0.307, 7.168, 21.501], [2.88, 3.541, 21.484]]}, "structure_relaxed_in_r2scan": {"lattice_angstrom": [[7.693, 0.0, 0.0], [0.0, 10.879, 0.0], [-2.927, -2.178, 40.921]], "species": ["La", "La", "La", "Te", "Te", "Te", "Te", "Te", "Te", "La", "La", "La", "Si", "La", "La", "Si", "Si", "Si", "Si", "Si", "Si", "Si", "Si", "Si", "Si", "Si", "Si", "Si", "Si", "Si", "Si", "Si", "Si", "Si", "Si", "Si", "Si", "Si", "Si", "Si", "Si", "Si", "Si", "Si", "Si", "Si", "Si", "Si", "Si", "Si", "Si", "Si", "Si", "Si", "Si", "Si", "Si", "Si", "Si", "Si", "Si", "Si", "Si", "Si", "Si", "Si", "Si", "Si", "Si", "Si", "Si", "Si", "Si", "Si", "Si", "Si", "Si", "Si", "Si", "Si", "Si", "Si", "Si", "Si", "Si", "Si", "Si", "Si", "Si", "Si", "Si", "Si", "Si", "Si", "Si", "Si", "Si", "Si", "Si", "Si", "Si", "Si", "Si", "Si", "Si", "Si", "Si", "Si", "Si", "Si", "Si", "Si", "Si", "Si", "Si", "Si", "Si", "La", "La", "La", "La", "Te", "Te", "Te", "Te", "Te", "Te", "La", "La", "La", "La", "La", "La", "Te", "Te", "Te", "La", "La", "La", "Te", "Te", "Te"], "cartesian_positions_angstrom": [[7.101, 3.869, -17.146], [1.907, 0.342, -17.098], [4.521, 7.528, -17.028], [4.552, 2.038, -16.852], [1.93, 5.74, -16.845], [7.032, 9.408, -16.794], [3.201, 9.422, -14.863], [5.873, 5.653, -14.804], [0.548, 2.07, -14.672], [3.307, 3.893, -14.375], [0.591, 7.632, -14.223], [5.821, 10.796, -13.668], [2.265, 5.932, -12.64], [2.216, 0.572, -12.313], [7.297, 4.132, -12.283], [4.806, 2.393, -12.01], [5.982, 7.962, -11.745], [0.125, 9.397, -11.579], [2.154, 8.022, -11.455], [4.118, 9.402, -11.458], [2.873, 3.807, -11.315], [5.71, 1.429, -9.842], [7.759, 0.105, -9.75], [5.796, 6.635, -9.743], [2.027, 1.518, -9.599], [3.892, 10.839, -9.566], [3.751, 5.321, -9.626], [0.118, 5.364, -9.632], [1.941, 6.81, -9.471], [5.8, 2.711, -7.785], [7.666, 9.552, -7.795], [5.77, 8.094, -7.808], [3.878, 9.502, -7.654], [1.949, 2.733, -7.615], [3.883, 4.072, -7.654], [7.714, 4.084, -7.686], [1.923, 8.222, -7.639], [5.793, 6.822, -5.8], [5.787, 1.376, -5.81], [1.919, 6.805, -5.761], [1.925, 1.322, -5.752], [-0.018, -0.023, -5.804], [0.001, 5.434, -5.762], [3.88, 0.002, -5.758], [3.869, 5.462, -5.759], [0.0, 9.519, -3.846], [0.0, 4.08, -3.846], [3.846, 9.519, -3.846], [3.846, 4.08, -3.846], [1.923, 2.72, -3.846], [1.923, 8.159, -3.846], [5.77, 2.72, -3.846], [5.77, 8.159, -3.846], [1.923, 1.36, -1.923], [1.923, 6.8, -1.923], [5.77, 1.36, -1.923], [5.77, 6.8, -1.923], [3.846, 5.44, -1.923], [3.846, 0.0, -1.923], [0.0, 5.44, -1.923], [0.0, 0.0, -1.923], [3.846, 4.08, 0.0], [3.846, 9.519, 0.0], [0.0, 4.08, 0.0], [0.0, 9.519, 0.0], [5.77, 8.159, 0.0], [5.77, 2.72, 0.0], [1.923, 8.159, 0.0], [1.923, 2.72, 0.0], [5.77, 6.8, 1.923], [5.77, 1.36, 1.923], [1.923, 6.8, 1.923], [1.923, 1.36, 1.923], [0.0, 0.0, 1.923], [0.0, 5.44, 1.923], [3.846, 0.0, 1.923], [3.846, 5.44, 1.923], [0.0, 9.519, 3.846], [0.0, 4.08, 3.846], [3.846, 9.519, 3.846], [3.846, 4.08, 3.846], [1.923, 2.72, 3.846], [1.923, 8.159, 3.846], [5.77, 2.72, 3.846], [5.77, 8.159, 3.846], [1.928, 1.366, 5.785], [1.922, 6.805, 5.795], [5.763, 1.352, 5.764], [5.767, 6.79, 5.757], [3.841, 5.443, 5.774], [3.84, -0.017, 5.801], [0.002, 5.439, 5.766], [0.004, -0.004, 5.768], [5.759, 8.161, 7.666], [0.01, 9.501, 7.683], [5.76, 2.711, 7.682], [-0.01, 4.085, 7.688], [1.932, 2.739, 7.71], [3.854, 4.095, 7.708], [3.827, 9.51, 7.754], [1.924, 8.13, 7.757], [0.014, 0.022, 9.556], [5.737, 1.312, 9.564], [5.764, 6.818, 9.594], [1.946, 1.332, 9.591], [0.03, 5.427, 9.626], [3.804, 5.44, 9.664], [3.833, 10.805, 9.735], [1.908, 6.867, 9.788], [5.765, 8.391, 11.375], [0.078, 3.907, 11.446], [0.073, 9.61, 11.465], [3.716, 3.863, 11.484], [5.785, 2.527, 11.543], [1.882, 2.436, 11.677], [3.828, 9.665, 11.852], [1.876, 8.098, 11.857], [5.721, 5.637, 12.429], [1.743, 5.169, 13.7], [4.06, 1.634, 13.807], [6.686, 9.077, 14.108], [1.547, 10.794, 14.758], [4.122, 7.164, 14.743], [6.708, 3.546, 14.752], [2.86, 3.534, 16.649], [5.385, 10.83, 16.706], [0.312, 7.124, 16.649], [0.29, 1.742, 16.925], [2.837, 8.982, 16.94], [5.416, 5.339, 16.961], [6.725, 8.953, 19.176], [1.575, 5.36, 19.188], [4.127, 1.762, 19.225], [1.569, 10.807, 19.27], [4.142, 7.167, 19.277], [6.712, 3.547, 19.308], [2.861, 8.98, 21.596], [5.405, 5.367, 21.632], [0.286, 1.709, 21.632], [5.428, 10.776, 21.456], [0.293, 7.166, 21.555], [2.834, 3.554, 21.542]]}}, {"contact_face": "(110)", "contact_strains_percent": [2.6, 2.6], "area_angstrom2": 62.8, "formula": "La14Si74Te10", "electron_barrier_eV": 0.49, "hole_barrier_eV": 0.63, "interface_energy_J_per_m2": 1.09, "rough_electron_barriers_at_the_semiconductors_upper_and_lower_faces_from_the_field_in_its_middle_eV": [0.63, 0.36], "k_mesh": [4, 4, 1], "largest_force_eV_per_angstrom": 0.047, "relaxation_settled": true, "thickest_mixed_layer_angstrom": 2.1, "contact_atoms": 24, "contact_atoms_over_3.6_angstrom_from_the_semiconductors": 12, "structure_from_the_learned_potential": {"lattice_angstrom": [[3.846, 5.44, 0.0], [-7.693, 5.44, 0.0], [0.222, 1.292, 37.274]], "species": ["Te", "Te", "La", "La", "Si", "Te", "La", "La", "Si", "Si", "La", "Si", "Si", "Si", "Si", "Si", "Si", "Si", "Si", "Si", "Si", "Si", "Si", "Si", "Si", "Si", "Si", "Si", "Si", "Si", "Si", "Si", "Si", "Si", "Si", "Si", "Si", "Si", "Si", "Si", "Si", "Si", "Si", "Si", "Si", "Si", "Si", "Si", "Si", "Si", "Si", "Si", "Si", "Si", "Si", "Si", "Si", "Si", "Si", "Si", "Si", "Si", "Si", "Si", "Si", "Si", "Si", "Si", "Si", "Si", "Si", "Si", "Si", "Si", "Si", "Si", "Si", "La", "Si", "Si", "Si", "Si", "La", "La", "Si", "Te", "La", "La", "Te", "Te", "La", "La", "Te", "Te", "La", "La", "Te", "Te"], "cartesian_positions_angstrom": [[1.512, 5.374, -15.18], [-2.462, 7.973, -15.016], [-0.551, 2.777, -15.134], [-4.256, 5.147, -14.804], [-2.175, 3.944, -13.099], [-6.368, 6.671, -13.102], [-0.246, 6.736, -12.705], [-3.827, 8.521, -11.83], [-3.984, 4.08, -11.65], [1.911, 5.363, -11.104], [-0.405, 2.82, -10.908], [-1.918, 6.949, -9.843], [-3.792, 5.457, -9.727], [-5.686, 6.889, -9.673], [-0.019, 5.522, -9.572], [3.955, 5.319, -9.618], [1.99, 6.382, -8.879], [-1.9, 8.119, -7.767], [-3.895, 4.134, -7.749], [-5.758, 8.117, -7.686], [0.034, 4.082, -7.694], [-3.824, 9.465, -7.665], [-1.937, 2.851, -7.631], [-1.914, 6.804, -5.798], [-5.775, 6.794, -5.75], [-1.912, 1.372, -5.776], [-3.849, 5.444, -5.784], [0.004, -0.006, -5.77], [0.008, 5.452, -5.77], [-3.846, 4.08, -3.846], [-3.846, 9.519, -3.846], [0.0, 4.08, -3.846], [-1.923, 8.159, -3.846], [1.923, 2.72, -3.846], [-1.923, 2.72, -3.846], [-1.923, 6.8, -1.923], [-5.77, 6.8, -1.923], [-1.923, 1.36, -1.923], [-3.846, 5.44, -1.923], [0.0, 0.0, -1.923], [0.0, 5.44, -1.923], [-3.846, 4.08, 0.0], [-3.846, 9.519, 0.0], [0.0, 4.08, 0.0], [-1.923, 8.159, 0.0], [1.923, 2.72, 0.0], [-1.923, 2.72, 0.0], [-1.923, 6.8, 1.923], [-5.77, 6.8, 1.923], [-1.923, 1.36, 1.923], [-3.846, 5.44, 1.923], [0.0, 0.0, 1.923], [0.0, 5.44, 1.923], [-3.846, 4.08, 3.846], [-3.846, 9.519, 3.846], [0.0, 4.08, 3.846], [-1.923, 8.159, 3.846], [1.923, 2.72, 3.846], [-1.923, 2.72, 3.846], [-1.903, 6.788, 5.802], [-5.784, 6.794, 5.765], [-1.938, 1.362, 5.746], [-3.861, 5.456, 5.789], [-0.008, -0.014, 5.783], [0.011, 5.413, 5.803], [-1.993, 2.845, 7.57], [-3.859, 9.34, 7.605], [1.842, 2.604, 7.767], [-0.005, 4.086, 7.782], [-3.917, 4.151, 7.755], [-1.894, 8.096, 7.78], [0.136, 0.524, 8.571], [1.877, 6.727, 9.262], [-5.715, 6.752, 9.785], [0.056, 5.28, 9.846], [-1.839, 6.755, 9.778], [-3.764, 5.335, 9.837], [3.188, 4.653, 11.084], [-1.332, 2.516, 11.088], [1.045, 2.329, 11.653], [-3.412, 3.838, 11.708], [-1.411, 7.745, 11.911], [-0.515, 4.559, 12.951], [-4.308, 6.587, 13.081], [-2.601, 9.327, 13.24], [1.916, 6.619, 13.414], [-0.41, 8.225, 14.892], [-3.987, 10.504, 15.433], [1.518, 2.573, 15.455], [-2.237, 5.415, 15.557], [-4.225, 6.699, 17.682], [-0.266, 3.924, 17.741], [1.612, 6.67, 17.587], [-2.099, 9.289, 17.698], [3.559, 5.281, 19.877], [-0.236, 7.981, 19.94], [-2.276, 5.334, 19.88], [1.677, 2.534, 19.982]]}, "structure_relaxed_in_r2scan": {"lattice_angstrom": [[3.846, 5.44, 0.0], [-7.693, 5.44, 0.0], [0.155, 1.336, 37.491]], "species": ["Te", "Te", "La", "La", "Si", "Te", "La", "La", "Si", "Si", "La", "Si", "Si", "Si", "Si", "Si", "Si", "Si", "Si", "Si", "Si", "Si", "Si", "Si", "Si", "Si", "Si", "Si", "Si", "Si", "Si", "Si", "Si", "Si", "Si", "Si", "Si", "Si", "Si", "Si", "Si", "Si", "Si", "Si", "Si", "Si", "Si", "Si", "Si", "Si", "Si", "Si", "Si", "Si", "Si", "Si", "Si", "Si", "Si", "Si", "Si", "Si", "Si", "Si", "Si", "Si", "Si", "Si", "Si", "Si", "Si", "Si", "Si", "Si", "Si", "Si", "Si", "La", "Si", "Si", "Si", "Si", "La", "La", "Si", "Te", "La", "La", "Te", "Te", "La", "La", "Te", "Te", "La", "La", "Te", "Te"], "cartesian_positions_angstrom": [[1.564, 5.376, -15.208], [-2.375, 7.952, -15.027], [-0.486, 2.754, -15.25], [-4.179, 5.134, -15.008], [-2.025, 4.116, -13.167], [-6.248, 6.588, -13.237], [-0.117, 6.818, -12.639], [-3.852, 8.317, -11.81], [-3.784, 4.153, -11.671], [1.93, 5.097, -11.168], [-0.234, 2.788, -11.199], [-1.87, 6.908, -9.83], [-3.776, 5.463, -9.709], [-5.731, 6.815, -9.693], [-0.004, 5.44, -9.565], [3.781, 5.405, -9.612], [1.784, 6.868, -9.411], [-1.905, 8.14, -7.788], [-3.879, 4.137, -7.729], [-5.77, 8.078, -7.706], [0.019, 4.04, -7.668], [-3.862, 9.472, -7.706], [-1.961, 2.798, -7.555], [-1.925, 6.823, -5.808], [-5.782, 6.793, -5.752], [-1.925, 1.337, -5.73], [-3.853, 5.455, -5.777], [0.0, -0.027, -5.783], [-0.012, 5.445, -5.769], [-3.846, 4.08, -3.846], [-3.846, 9.519, -3.846], [0.0, 4.08, -3.846], [-1.923, 8.159, -3.846], [1.923, 2.72, -3.846], [-1.923, 2.72, -3.846], [-1.923, 6.8, -1.923], [-5.77, 6.8, -1.923], [-1.923, 1.36, -1.923], [-3.846, 5.44, -1.923], [0.0, 0.0, -1.923], [0.0, 5.44, -1.923], [-3.846, 4.08, 0.0], [-3.846, 9.519, 0.0], [0.0, 4.08, 0.0], [-1.923, 8.159, 0.0], [1.923, 2.72, 0.0], [-1.923, 2.72, 0.0], [-1.923, 6.8, 1.923], [-5.77, 6.8, 1.923], [-1.923, 1.36, 1.923], [-3.846, 5.44, 1.923], [0.0, 0.0, 1.923], [0.0, 5.44, 1.923], [-3.846, 4.08, 3.846], [-3.846, 9.519, 3.846], [0.0, 4.08, 3.846], [-1.923, 8.159, 3.846], [1.923, 2.72, 3.846], [-1.923, 2.72, 3.846], [-1.903, 6.805, 5.812], [-5.788, 6.796, 5.772], [-1.929, 1.351, 5.721], [-3.857, 5.468, 5.781], [-0.004, -0.031, 5.783], [0.01, 5.432, 5.784], [-1.981, 2.791, 7.56], [-3.873, 9.349, 7.61], [1.854, 2.621, 7.748], [-0.009, 4.09, 7.743], [-3.885, 4.159, 7.741], [-1.888, 8.128, 7.791], [0.073, 0.546, 8.574], [1.872, 6.761, 9.347], [-5.74, 6.765, 9.752], [-0.067, 5.23, 9.846], [-1.85, 6.823, 9.807], [-3.751, 5.381, 9.812], [3.272, 4.841, 11.272], [-1.126, 3.019, 10.71], [1.08, 2.331, 11.648], [-3.285, 3.862, 11.677], [-1.317, 7.794, 11.978], [-0.477, 4.463, 13.104], [-4.31, 6.512, 13.121], [-2.571, 9.256, 13.379], [1.872, 6.651, 13.539], [-0.449, 8.088, 15.144], [-4.014, 10.549, 15.566], [1.56, 2.565, 15.518], [-2.3, 5.329, 15.618], [-4.224, 6.667, 17.838], [-0.266, 3.894, 17.851], [1.612, 6.655, 17.755], [-2.146, 9.274, 17.826], [3.583, 5.287, 20.07], [-0.288, 7.944, 20.088], [-2.284, 5.274, 19.983], [1.681, 2.556, 20.108]]}}], "notes_on_the_results": {"notes": ["in 1 of its 3 cells the two crystals have mixed, so the interface isn't abrupt: the barrier there is that of the mixed layer found, and not of the contact's own crystal and face, and the interface energy includes the heat of that reaction, as far as this thin cell and short search let it go", "the search could add or remove atoms at the chemical potentials given, as if from a reservoir, and the interface energy includes what that gained; had the two crystals been their only source, with pure elements left over, the same cells would give 1.60 J/m², or less if those elements reacted in turn"]}, "run_times": ["structure search with the learned potential PET-MAD, 3 runs (98 to 142 atoms): 377 to 760 s each on 16 vCPUs (AMD EPYC).", "r²SCAN relaxation in our DFT code, 3 runs (98 to 142 atoms): 112 to 132 s each on 16 vCPUs (Intel Xeon).", "r²SCAN single point in our DFT code (136 atoms): 1,522 s on 16 vCPUs (Intel Xeon).", "r²SCAN single point in our DFT code, 2 runs (98 to 142 atoms): 81 to 135 s each on 16 vCPUs (AMD EPYC, Intel Xeon)."]}